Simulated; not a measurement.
{"formula": "Hf2Nb2Zn", "space_group": "I4/mmm", "property": "plasma frequency and Fermi velocity", "method": {"name": "r²SCAN", "program": "The DFT code and BoltzTraP2 26.3.1", "known_error": "In our tests on 28 metals, its plasma frequencies missed the measured ones by 13% in the median and were mostly too high, most of all in the magnets Fe and FeSn, at 1.7 and 2.6 times the measured."}, "notes": ["BoltzTraP2 interpolated the bands from 525 irreducible k-points. The sums over the Fermi surface are at 300 K, without spin–orbit coupling. The plasma frequency is Drude's, unscreened. All electrons are taken to have one mean free path λ, which isn't calculated. Correlations that make electrons heavier are left out."], "structure": {"cell": {"a": 3.358, "c": 16.661}, "sites": [["Hf", "4e", 0, 0, 0.4005], ["Nb", "4e", 0, 0, 0.2055], ["Zn", "2a", 0, 0, 0]], "relaxed_in": "r²SCAN", "starting_structure": "a calculated one from the Alexandria database"}, "values": {"plasma_frequency_eV": 5.15, "rms_fermi_velocity_1e5_m_per_s": 4.22, "resistivity_times_mean_free_path_1e-16_ohm_m2": 8.22, "lowest_plasma_frequency_eV": 3.36, "highest_plasma_frequency_eV": 5.84, "resistivity_times_mean_free_path_along_best_axis_1e-16_ohm_m2": 6.3, "resistivity_times_mean_free_path_along_worst_axis_1e-16_ohm_m2": 21.0}, "ground_state": {"method": "r²SCAN", "program": "dft", "energy_above_hull_meV_per_atom": 10, "magnetic_order": "none"}, "notes_on_the_results": {"notes": ["The plasma frequency is 5.84 eV in the ab plane and 3.36 along c, with a root mean square of 5.15. On their own k-mesh, these sums have 1.07 states per eV and atom at the Fermi level.", "The resistivity times λ is 6.30 × 10⁻¹⁶ Ω m² in the ab plane and 21.0 along c, with a harmonic mean of 8.22."]}, "run_times": {"this_property": ["r²SCAN single point with band energies, 4 runs (5 atoms, 576 k-points): from 12 s (bands at 87 k-points) to 25 s (bands at 320 k-points) on 4 vCPUs (AMD EPYC), summing to 77 s.", "r²SCAN single point with band energies (5 atoms, 576 k-points, bands at 525 k-points): 9 s on 16 vCPUs (AMD EPYC).", "BoltzTraP2, band interpolation and Boltzmann transport, 3 runs (5 atoms, 5 bands): from 4 s (87 irreducible k-points) to 6 s (525 irreducible k-points) on 4 vCPUs (Intel Xeon), summing to 15 s.", "Together these used 8.5 vCPU-minutes."]}}